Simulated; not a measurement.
{"step": "AlCpI2* → AlI2* + (Cp)*", "abbreviations": {"Cp": "cyclopentadienyl, C5H5"}, "face": "Al₃Ta(110)", "about": "Part of a network of reactions for the thermal atomic layer deposition of Al3Ta on itself. The slab was cut from the crystal at rev-vdW-DF2's lattice (a = 3.846, c = 8.550 Å), and is 8.1 Å thick, with its lowest 57% of atoms held and Al outermost. In rev-vdW-DF2 it had the lowest surface energy of 23 endings of 9 low-index faces that aren't polar, each in its smallest cell, at chemical potentials midway between those of the film's equilibria with its two neighbouring solids. In rev-vdW-DF2's tests of this slab with Cl, CO and an adatom, a finer k-mesh than the energies' moved an energy of adsorption by up to 0.01 eV (0.7%), a wider cell (where the site was the same) by 0.01 eV (0.6%), and more held layers by 0.04 eV (2.3%), where the percentages are of those energies' mean size.", "method": "Plane-wave PAW DFT in our DFT code. rev-vdW-DF2 made the structures and vibrations, from starts that learned potentials proposed, and r²SCAN+rVV10, optB88-vdW and RPBE are single points on those structures. optB88-vdW is close kin to rev-vdW-DF2, so their agreement shows little, and RPBE has no dispersion, so it binds large fragments too weakly. A star marks what is adsorbed. Each fragment is alone in its cell on a clean face, where a film that grows is crowded and rough. Energies are electronic, with no zero-point energy unless they say so. The slab is Al66Ta18, with its lowest 48 atoms held, in a cell of 1.40 nm² by 25 Å, with a dipole correction. Its k-mesh is 2×2 shifted for structures and 3×3 for energies, which are extrapolated from a Gaussian smearing of 0.2 eV. Each energy had a search for lower electronic states. rev-vdW-DF2's also tested for a magnet, and the other methods have spin only where it found one. Wavenumbers are with the slab held still, so by the reduced mass the stretch of a bond to one of its atoms is too low, by up to about half where that atom is much the lighter. Reactants and products are each at their lowest found, and apart, from runs that aren't among those timed here. Free molecules and solids were relaxed in rev-vdW-DF2 too, in cells and meshes of their own, and each method has one cutoff for them and the slab. Atoms count as bonded within 1.22 times the sum of their covalent radii plus 0.1 Å, and hollows of different stacking aren't told apart.", "search": "The learned potential PET-MAD began 32 scans, and refined the lowest, which it also tried at 24 other places. Another learned potential climbed from 32 copies of the lowest tops. DFT tried 2 of the lowest paths, and a lower one may exist. Moves between sites and conformers are taken to be faster than the step. One calculator jumped between all these structures, which is the likely cause of any warning on its trajectory's energy.", "known_errors": ["Against 15 barriers of small molecules on Ru, Rh, Ir and NiAl, derived from measurements (three are those of functionals that match molecular beams, one of them RPBE), the mean absolute error was 0.41 eV (46% of the mean size) in rev-vdW-DF2, 0.50 (55%) in r²SCAN+rVV10, 0.35 (39%) in optB88-vdW and 0.16 (18%) in RPBE. On average rev-vdW-DF2 put the 7 from the gas 0.56 eV (77%) too low, the 5 splittings on the surface 0.29 eV (31%) too low and the 3 recombinations 0.28 eV (22%) too high. In rev-vdW-DF2, 29 differences between them of over 0.2 eV (0.87 on average) were 58% off, and 86% had the right sign. So rev-vdW-DF2 missed our pass mark (0.2 eV and 25%, with differences under 50% off and 85% right in sign). RPBE met it. Trends between faces are barely tested. No measured case had a halogen, a precursor or a large ligand, or was on Mo or a silicide.", "In all 26 whole reactions that were checked against tabulated enthalpies (of metal halides, carbonyls and RuO₄), all four methods put the way from the gaseous precursor to the film too far uphill, by a mean 1.6 to 1.9 eV a molecule (47% to 57% of the mean size). Their spread doesn't show this error, and how it's shared among the steps is unknown.", "A random 162 steps were searched again on PET-MAD alone, about three times as hard and from another seed. In rev-vdW-DF2 its top was over 0.1 eV lower (about 14% of a typical barrier) in 24, and that much higher in 11. Only 10 of the lower ones were converged saddles that lead to the products, and those were at most 0.5 eV lower.", "As a test of the program alone, VASP made r²SCAN+rVV10 single points on the same structures for 1099 steps of smaller fragments without spin. Its barriers differed from our DFT code's by a mean 0.004 eV (0.6% of their mean size), and by at most 0.03."], "outcome": "The top is a saddle that was converged on DFT's forces, with a negative curvature along its mode. DFT relaxations from its two sides gave the structures before and after it. Those could stop at 0.05 eV/Å, so either may be a shelf and no true minimum.", "top_above_the_reactants_eV": {"rev-vdW-DF2": 0.48, "r²SCAN+rVV10": 0.5, "optB88-vdW": 0.46, "RPBE": 0.45, "range": "0.05 eV, 11% of their mean size (0.04 eV without RPBE)"}, "top_above_the_free_molecule_eV": {"rev-vdW-DF2": -2.13, "r²SCAN+rVV10": -2.08, "optB88-vdW": -2.13, "RPBE": -0.7, "range": "1.43 eV, 81% of their mean size (0.05 eV without RPBE)", "signs": "agree"}, "reaction_energy_eV": {"rev-vdW-DF2": 0.28, "r²SCAN+rVV10": 0.33, "optB88-vdW": 0.27, "RPBE": 0.04, "range": "0.29 eV, 126% of their mean size (0.06 eV without RPBE)", "signs": "agree"}, "rates": {"about": "By transition-state theory, at kT/h over the highest in free energy of the top and the two sides, with no tunnelling, diffusion or count of equivalent paths. Where two fragments meet, a constant is per site, and is to be multiplied by both coverages. The adsorbate's atoms vibrate harmonically on a rigid slab, with imaginary modes and those under 50 cm⁻¹ raised to that, which understates the entropy of what is loosely bound.", "°C": [200, 300, 400], "forward": {"rev-vdW-DF2_zero_point_change_to_the_top_eV": -0.04, "rev-vdW-DF2_prefactor_over_the_top_at_300_°C_per_s": "3.6e+12", "log10_rate_constant_per_s": {"rev-vdW-DF2": [7.9, 8.7, 9.3], "r²SCAN+rVV10": [7.5, 8.4, 9.1], "optB88-vdW": [8.0, 8.8, 9.4], "RPBE": [8.2, 8.9, 9.5], "range": [0.7, 0.5, 0.4], "range_without_RPBE": [0.5, 0.4, 0.3]}}, "backward": {"rev-vdW-DF2_zero_point_change_to_the_top_eV": -0.02, "rev-vdW-DF2_prefactor_over_the_top_at_300_°C_per_s": "9.7e+11", "log10_rate_constant_per_s": {"rev-vdW-DF2": [10.2, 10.5, 10.7], "r²SCAN+rVV10": [10.3, 10.6, 10.8], "optB88-vdW": [10.2, 10.5, 10.7], "RPBE": [7.8, 8.6, 9.1], "range": [2.5, 2.0, 1.7], "range_without_RPBE": [0.1, 0.1, 0.1]}}, "from_the_gas": {"about": "Of an ideal gas that is trapped at every collision, and then either leaves or takes this step, on 15 sites a nm².", "collisions_per_site_and_s_at_10_Pa": [4300.0, 3900.0, 3600.0], "log10_chance_per_collision": {"rev-vdW-DF2": [0.0, 0.0, 0.0], "r²SCAN+rVV10": [0.0, 0.0, 0.0], "optB88-vdW": [0.0, 0.0, 0.0], "RPBE": [0.0, -0.1, -0.4], "range": [0.0, 0.1, 0.4], "range_without_RPBE": [0.0, 0.0, 0.0]}}}, "in_rev-vdW-DF2": {"apart": {"AlCpI2*": "Al to 4 Al and 1 Ta; I to 1 Al (×2)", "AlI2*": "Al to 4 Al and 1 Ta; I to 1 Al (×2)", "(Cp)*": "C to 1 Al (×2)"}, "along_the_path": {"before": {"eV_against_the_top_on_the_structures_mesh": -0.16, "parting_Al1–C2_Å": 2.08, "bonded": "Al to 4 Al and 1 Ta; I to 1 Al; I to 2 Al"}, "top": {"eV_against_the_top_on_the_structures_mesh": 0.0, "parting_Al1–C2_Å": 2.34, "bonded": "Al to 3 Al and 1 Ta; C to 1 Al; I to 1 Al (×2)"}, "after": {"eV_against_the_top_on_the_structures_mesh": -0.19, "parting_Al1–C2_Å": 3.37, "bonded": "Al to 4 Al and 1 Ta; C to 1 Al (×3); I to 1 Al (×2)"}}, "at_the_top": {"bonds_to_the_slab_Å": {"Al1–Ta(s)": [2.67], "Al1–Al(s)": [2.73, 2.96, 2.96], "C6–Al(s)": [2.5], "I12–Al(s)": [2.9], "I13–Al(s)": [2.99]}, "own_bonds_Å": {"Al1–C2": 2.34, "C2–C4": 1.46, "C4–C6": 1.4, "C6–C8": 1.44, "C2–C10": 1.46, "C8–C10": 1.38, "Al1–I12": 2.73, "Al1–I13": 2.7}, "bader_charge_e": -1.06, "bader_charges_e": {"Al1": 1.14, "C2": -0.51, "C4": -0.16, "C6": -0.2, "C8": -0.03, "C10": -0.09, "I12": -0.71, "I13": -0.71}, "work_function_eV": {"clean": 4.01, "with_it": 4.13}, "d_band_centre_of_the_bonded_atoms_when_clean_eV": 0.47, "largest_move_of_a_slab_atom_Å": 0.11, "wavenumbers_cm-1": "27i 26 41 48 69 70 86 98 114 128 145 175 206 263 299 552 565 721 724 754 809 826 851 878 949 986 1041 1056 1098 1191 1281 1366 1389 1468 2934 3094 3117 3120 3139", "structure_Å": "Al1 0.00 0.00 1.44; C2 -1.56 1.37 2.53; H3 -1.03 0.71 3.25; C4 -2.99 1.15 2.44; H5 -3.47 0.17 2.42; C6 -3.64 2.38 2.57; H7 -4.72 2.53 2.66; C8 -2.64 3.40 2.76; H9 -2.85 4.46 2.86; C10 -1.40 2.81 2.75; H11 -0.44 3.31 2.90; I12 -0.66 -2.21 2.91; I13 2.01 1.09 2.87; Ta(s) 0.26 -0.17 -1.22; Al(s) -1.12 2.05 0.03; Al(s) 1.68 2.00 0.04; Al(s) -1.13 -2.36 0.06; Al(s) -3.82 1.96 0.11"}}, "notes": ["No barrier was sought between the gas and its adsorbed state."], "run_times": ["a search for a fragment's poses with the learned potential PET-MAD (97 atoms): 1,138 s on 16 vCPUs (Intel Xeon).", "a search for a step's saddles with the learned potential PET-MAD (97 atoms): 1,617 s on 16 vCPUs (Intel Xeon).", "rev-vdW-DF2 search for a saddle and its ends in our DFT code, with the learned potential PET-MAD choosing the steps (97 atoms): 728 s on 16 vCPUs (AMD EPYC).", "rev-vdW-DF2 relaxation of a slab in our DFT code (84 atoms): 35 s on 16 vCPUs (AMD EPYC).", "rev-vdW-DF2 single point on a slab in our DFT code, with a search for lower electronic states, 3 runs (84 to 97 atoms): 18 to 1,531 s each on 16 vCPUs (AMD EPYC, Intel Xeon).", "r²SCAN+rVV10 single point on a slab in our DFT code, with a search for lower electronic states, 2 runs (84 to 97 atoms): 115 to 126 s each on 16 vCPUs (AMD EPYC).", "optB88-vdW single point on a slab in our DFT code, with a search for lower electronic states, 2 runs (84 to 97 atoms): 29 to 74 s each on 16 vCPUs (AMD EPYC, Intel Xeon).", "RPBE single point on a slab in our DFT code, with a search for lower electronic states, 2 runs (84 to 97 atoms): 28 to 137 s each on 16 vCPUs (AMD EPYC, Intel Xeon).", "searches for saddles and their ends with a learned potential, and not DFT (97 atoms): 15 s on one shared H100.", "rev-vdW-DF2 force constants of an adsorbate by finite differences in our DFT code, 3 runs (97 atoms): 368 to 1,158 s each on 16 vCPUs (AMD EPYC, Intel Xeon)."]}